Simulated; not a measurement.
{"formula": "CsSnI3", "space_group": "Pnma", "property": "formation and cohesive energy", "units": {"formation energy": "eV per atom", "cohesive energy": "eV per atom"}, "notes": ["The measured volume is a single paper's, mostly at room temperature, and other papers' can differ from it by 1 or 2%.", "These energies are for 0 K, without zero-point motion, and without spin–orbit coupling unless their method names it.", "The starting structure is a measured one from the Crystallography Open Database, with 20 atoms in the primitive cell.", "Two forms have this group. This is the yellow one, and the black perovskite is calculated apart.", "A method without structure_from relaxed the crystal itself. Its time sums all of its runs on this crystal, with any search of magnetic orders. A method with structure_from starts from that ground state, whose runs its time leaves out, and so does one with relaxed_again_from, which then relaxes the crystal by its own method. Runs on elements and free atoms, which many crystals share, are mostly left out too. Machines differ, so like runs' times can differ severalfold. K-points are counted before symmetry."], "calculated": {"the local density approximation": [{"method": "LDA", "program": "our DFT code", "notes": ["Its PAW files were made for PBE, and in tests two programs' LDA formation energies typically differed by 0.01 eV per atom, and by 0.02 in oxides."], "values": {"formation energy": -0.949}, "vCPU_hours": 0.47, "longest_run": "Our DFT code, LDA relaxation (20 atoms, 12 k-points, 7 steps): 89 s on 4 vCPUs (Intel Xeon)"}], "GGAs": [{"method": "AM05", "program": "VASP 6.6.1", "values": {"formation energy": -0.926}}, {"method": "BLYP", "program": "our DFT code", "values": {"formation energy": -0.999}, "vCPU_hours": 0.74, "longest_run": "Our DFT code, BLYP relaxation (20 atoms, 12 k-points, 10 steps): 2.4 min on 4 vCPUs (Intel Xeon)"}, {"method": "PBE", "program": "VASP 6.6.1", "values": {"formation energy": -0.966}}, {"method": "PBE", "program": "our DFT code", "values": {"formation energy": -0.968}, "vCPU_hours": 0.57, "longest_run": "Our DFT code, PBE relaxation (20 atoms, 12 k-points, 9 steps): 2.1 min on 4 vCPUs (Intel Xeon)"}, {"method": "PBEsol", "program": "our DFT code", "values": {"formation energy": -0.943}, "vCPU_hours": 0.33, "longest_run": "Our DFT code, PBEsol single point (20 atoms, 12 k-points, spin-polarised): 56 s on 4 vCPUs (Intel Xeon)"}, {"method": "PBEsol", "program": "VASP 6.6.1", "values": {"formation energy": -0.94}}, {"method": "revPBE", "program": "our DFT code", "values": {"formation energy": -0.955}, "vCPU_hours": 0.96, "longest_run": "Our DFT code, revPBE relaxation (20 atoms, 12 k-points, 10 steps): 2.4 min on 4 vCPUs (Intel Xeon)"}, {"method": "RPBE", "program": "our DFT code", "values": {"formation energy": -0.959}, "vCPU_hours": 0.64, "longest_run": "Our DFT code, RPBE relaxation (20 atoms, 12 k-points, 10 steps): 2.2 min on 4 vCPUs (Intel Xeon)"}], "GGAs with dispersion forces": [{"method": "BEEF-vdW", "program": "VASP 6.6.1", "values": {"formation energy": -1.018}}, {"method": "optB86b-vdW", "program": "VASP 6.6.1", "values": {"formation energy": -0.997}}, {"method": "optB88-vdW", "program": "VASP 6.6.1", "values": {"formation energy": -1.028}}, {"method": "PBE+D3", "program": "our DFT code", "values": {"formation energy": -0.972}, "vCPU_hours": 0.39, "longest_run": "Our DFT code, PBE+D3 relaxation (20 atoms, 12 k-points, 6 steps): 91 s on 4 vCPUs (Intel Xeon)"}, {"method": "rev-vdW-DF2", "program": "VASP 6.6.1", "values": {"formation energy": -0.991}}, {"method": "revPBE+D3", "program": "our DFT code", "values": {"formation energy": -0.963}, "vCPU_hours": 0.36, "longest_run": "Our DFT code, revPBE+D3 relaxation (20 atoms, 12 k-points, 7 steps): 95 s on 4 vCPUs (Intel Xeon)"}, {"method": "rVV10", "program": "VASP 6.6.1", "values": {"formation energy": -0.998}}, {"method": "vdW-DF-cx", "program": "VASP 6.6.1", "values": {"formation energy": -0.975}}, {"method": "vdW-DF2", "program": "VASP 6.6.1", "values": {"formation energy": -1.059}}, {"method": "vdW-DF3-opt2", "program": "VASP 6.6.1", "values": {"formation energy": -0.985}}], "meta-GGAs": [{"method": "LAK", "program": "VASP 6.6.1", "values": {"formation energy": -1.034}}, {"method": "MS2", "program": "VASP 6.6.1", "values": {"formation energy": -0.959}}, {"method": "r²SCAN", "program": "our DFT code", "values": {"formation energy": -1.069, "cohesive energy": 2.61}, "vCPU_hours": 0.53, "longest_run": "Our DFT code, r²SCAN single point (20 atoms, 12 k-points, spin-polarised): 85 s on 4 vCPUs (Intel Xeon)"}, {"method": "r²SCAN", "program": "VASP 6.6.1", "values": {"formation energy": -1.072, "cohesive energy": 2.6}}, {"method": "r²SCAN", "program": "ABINIT 10.8.3", "values": {"formation energy": -1.073}}, {"method": "r²SCAN+D3", "program": "our DFT code", "values": {"formation energy": -1.073}, "vCPU_hours": 0.48, "longest_run": "Our DFT code, r²SCAN+D3 single point (20 atoms, 12 k-points, spin-polarised): 82 s on 4 vCPUs (Intel Xeon)"}, {"method": "r²SCAN+D4", "program": "our DFT code", "values": {"formation energy": -1.064}, "vCPU_hours": 0.59, "longest_run": "Our DFT code, r²SCAN+D4 single point (20 atoms, 12 k-points, spin-polarised): 89 s on 4 vCPUs (Intel Xeon)"}, {"method": "r²SCAN+rVV10", "program": "our DFT code", "values": {"formation energy": -1.071, "cohesive energy": 2.79}, "vCPU_hours": 0.45, "longest_run": "Our DFT code, r²SCAN+rVV10 single point (20 atoms, 12 k-points, spin-polarised): 84 s on 4 vCPUs (Intel Xeon)"}, {"method": "SCAN", "program": "VASP 6.6.1", "values": {"formation energy": -1.019}}, {"method": "r²SCAN+rVV10, corrected for spin–orbit coupling", "program": "our DFT code", "structure_from": "r²SCAN+rVV10", "spin_orbit_shift_from": {"formation energy": "r²SCAN+rVV10+SOC in our DFT code"}, "values": {"formation energy": -1.053}, "vCPU_hours": 0.34, "longest_run": "Our DFT code, r²SCAN+rVV10+SOC single point with band energies (20 atoms, 8 k-points, bands at 14 k-points): 77 s on 16 vCPUs (Intel Xeon)"}, {"method": "r²SCAN, corrected for spin–orbit coupling", "program": "our DFT code", "structure_from": "r²SCAN", "spin_orbit_shift_from": {"formation energy": "r²SCAN+SOC in our DFT code"}, "values": {"formation energy": -1.052}, "vCPU_hours": 0.14, "longest_run": "Our DFT code, r²SCAN+SOC single point with band energies (20 atoms, 8 k-points, bands at 13 k-points): 31 s on 16 vCPUs (AMD EPYC)"}], "hybrid functionals": [{"method": "B3LYP", "program": "our DFT code", "values": {"formation energy": -1.069}, "vCPU_hours": 4.4, "longest_run": "Our DFT code, B3LYP relaxation (20 atoms, 8 k-points, 8 steps): 4.0 min on 32 vCPUs (Intel Xeon)"}, {"method": "HSE06", "program": "our DFT code", "values": {"formation energy": -1.029}, "vCPU_hours": 2.2, "longest_run": "Our DFT code, r²SCAN single point (20 atoms, 12 k-points, spin-polarised): 85 s on 4 vCPUs (Intel Xeon)"}, {"method": "HSE06", "program": "VASP 6.6.1", "values": {"formation energy": -1.033}}, {"method": "HSE06+D3", "program": "our DFT code", "values": {"formation energy": -1.062}, "vCPU_hours": 1.5, "longest_run": "Our DFT code, r²SCAN+rVV10 single point (20 atoms, 12 k-points, spin-polarised): 84 s on 4 vCPUs (Intel Xeon)"}, {"method": "HSEsol", "program": "our DFT code", "values": {"formation energy": -1.022}, "vCPU_hours": 5.5, "longest_run": "Our DFT code, HSEsol relaxation (20 atoms, 8 k-points, 6 steps): 7.2 min on 32 vCPUs (AMD EPYC)"}, {"method": "PBE0", "program": "our DFT code", "values": {"formation energy": -1.04}, "vCPU_hours": 2.3, "longest_run": "Our DFT code, PBE0 relaxation (20 atoms, 8 k-points, 6 steps): 1.9 min on 32 vCPUs (AMD EPYC)"}, {"method": "r²SCAN0", "program": "our DFT code", "values": {"formation energy": -1.098}, "vCPU_hours": 1.7, "longest_run": "Our DFT code, r²SCAN single point (20 atoms, 12 k-points, spin-polarised): 85 s on 4 vCPUs (Intel Xeon)"}, {"method": "r²SCANh", "program": "our DFT code", "values": {"formation energy": -1.084}, "vCPU_hours": 1.6, "longest_run": "Our DFT code, r²SCAN single point (20 atoms, 12 k-points, spin-polarised): 85 s on 4 vCPUs (Intel Xeon)"}, {"method": "HSE06, corrected for spin–orbit coupling", "program": "our DFT code", "structure_from": "HSE06", "spin_orbit_shift_from": {"formation energy": "r²SCAN+SOC in our DFT code"}, "values": {"formation energy": -1.012}, "vCPU_hours": 2.5, "longest_run": "Our DFT code, HSE06+SOC single point with band energies (20 atoms, 6 k-points, bands at 3 k-points): 4.5 min on 32 vCPUs (AMD EPYC)"}]}, "without_a_value": [{"methods": ["revTPSS in VASP"], "why": "Our set-up doesn't run it."}, {"methods": ["r²SCAN-L in VASP"], "why": "Our set-up doesn't run it."}, {"methods": ["OFR2 in VASP"], "why": "Our set-up doesn't run it."}]}